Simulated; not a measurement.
{"material": "amorphous Ta₆₉Si₃₁ oxide", "family": "amorphous high-κ oxides", "design": {"base": "Ta", "second": "Si", "second_percent": 31, "third": null, "third_percent": 0, "fourth": null, "fourth_percent": 0, "nitrogen": 0}, "nominal_atomic_percent": {"O": 70.1, "Si": 9.27, "Ta": 20.63}, "method": "One cell of this glass, which learned potentials quenched from the melt and DFT then relaxed. One cell's values scatter about the glass's. Springs kept the hot anions from pairing. So fast a quench leaves more disorder than a real glass has, and the composition may really crystallise or unmix. VASP then calculated the cells in r²SCAN+rVV10 at one k-point, without spin. A cell counts as relaxed if no force is over 0.15 eV/Å. A learned potential proposes how the ions follow a strain or a field, and directions in which it slides are pinned. That can leave one cell's modulus a fifth too high. The moduli are Voigt's averages, an upper bound. Neighbours are counted within 1.32 times the cation's usual distance to its three nearest anions, and their means are over the cations. The mean bond length averages each kind of bond's median. The formation energy is from the elements' crystals and molecules, whose runs had their own cutoff and k-meshes, with no correction. The electrons' responses are plain r²SCAN's. The spectrum is of independent electrons on a finer mesh, with the empty bands raised by HSE06's shift. Tauc's line is fitted where α is 30,000 to 200,000 per cm, and no gap is given where it ends well below the cells' lowest transitions. The index is at 633 nm, from ε∞ in a finite field, with that spectrum's dispersion.", "check_against_measurements": {"summary": "Against measurements on dense films and bulk glasses of oxides and oxynitrides, this method's mean error, and its root-mean-square error in a change, were: density 1% low and 5% (45 cases); Young's modulus 18% low and 21% (29 cases); index 1% high and 3% (34 cases); dielectric constant κ 3% low and 37% (76 cases); Tauc gap 13% low and 23% (31 cases, and 1 with no value). Over amorphous materials of all sorts, they were 1% high and 2% for 50 bond lengths, and 1% high and 13% for 53 coordination numbers. No formation energy or thermal conductivity was compared.", "properties": {"density": {"bar": "met", "least_change_taken_as_resolved": "12%"}, "Young's modulus": {"bar": "missed, with an error in a change of 21% (23% among films), against a bar of 11% and 64% for predicting no change", "least_change_taken_as_resolved": "26%"}, "refractive index": {"bar": "missed, with an error in a change of 4.1% among films, against a bar of 3.5% and 19% for predicting no change", "least_change_taken_as_resolved": "7%"}, "dielectric constant κ": {"bar": "missed, with an error in a change of 37% (45% among films), against a bar of 15% and 90% for predicting no change", "least_change_taken_as_resolved": "57%"}, "Tauc gap": {"bar": "missed, with an error in a change of 23%, against a bar of 9% and 39% for predicting no change", "least_change_taken_as_resolved": "26%"}, "mean bond length": {"bar": "missed, with an error in a change of 2.7% among films, against a bar of 2% and 22% for predicting no change", "least_change_taken_as_resolved": "4%"}, "mean coordination number": {"bar": "missed, with an error in a change of 13% (15% among films), against a bar of 10% and 69% for predicting no change", "least_change_taken_as_resolved": "17%"}}}, "atoms_in_the_cell": {"O": 68, "Si": 9, "Ta": 20}, "density_g_per_cm3": 5.919, "youngs_modulus_gpa": 75.488, "mean_coordination": 5.069, "mean_bond_length_angstrom": 1.866, "formation_energy_ev_per_atom": -2.999, "bulk_modulus_gpa": 58.566, "shear_modulus_gpa": 29.369, "failures": [], "structure_from_the_learned_potential": {"cubic_cell_side_angstrom": 11.229, "positions_angstrom": {"O": [[5.307, 7.871, 0.583], [4.09, 1.479, 9.352], [4.66, 6.754, 6.689], [4.797, 1.476, 7.056], [11.184, 3.921, 7.166], [0.308, 9.806, 9.075], [2.316, 6.16, 1.375], [8.775, 5.787, 3.304], [9.036, 10.584, 8.993], [7.528, 5.976, 7.877], [1.758, 10.899, 2.546], [9.7, 9.159, 3.979], [0.156, 4.063, 4.35], [0.968, 1.934, 8.855], [3.428, 8.793, 5.616], [5.682, 9.729, 7.105], [8.331, 4.612, 1.016], [9.86, 1.245, 7.466], [0.761, 5.346, 10.914], [2.135, 11.229, 10.552], [8.98, 5.014, 5.895], [8.112, 0.206, 3.79], [9.205, 5.603, 9.937], [3.977, 10.637, 3.905], [10.341, 11.071, 2.162], [3.662, 10.194, 8.472], [4.081, 8.162, 2.913], [11.197, 11.209, 4.619], [5.993, 11.092, 10.05], [3.066, 3.701, 9.452], [8.636, 3.461, 8.16], [0.588, 1.89, 3.028], [2.169, 8.425, 10.946], [0.449, 6.433, 6.946], [4.125, 4.129, 1.206], [1.952, 2.909, 0.347], [5.79, 1.676, 3.712], [6.496, 9.901, 1.827], [8.391, 7.982, 9.333], [5.587, 2.019, 1.011], [4.174, 10.996, 1.279], [0.391, 9.04, 5.843], [5.947, 3.769, 8.249], [10.291, 6.412, 1.294], [6.876, 3.723, 2.995], [4.183, 4.34, 3.846], [6.432, 6.187, 2.374], [7.61, 2.626, 5.774], [8.163, 8.268, 2.414], [7.235, 0.467, 7.621], [3.426, 3.968, 6.66], [10.875, 6.751, 4.524], [3.953, 5.95, 10.42], [10.863, 3.878, 1.718], [0.309, 8.191, 2.214], [2.529, 6.329, 5.183], [9.313, 2.705, 3.462], [10.985, 7.768, 10.431], [9.274, 10.271, 6.339], [10.283, 3.132, 10.273], [2.39, 8.135, 7.889], [5.998, 4.821, 5.737], [7.819, 0.541, 1.152], [9.204, 9.592, 0.415], [3.391, 1.757, 2.75], [5.918, 8.721, 4.288], [6.636, 6.214, 10.313], [5.001, 7.934, 9.197]], "Si": [[0.359, 0.308, 3.068], [7.945, 6.416, 9.377], [7.629, 5.066, 2.399], [3.313, 0.126, 2.612], [4.319, 9.091, 4.247], [5.212, 6.96, 10.493], [8.805, 0.016, 7.557], [10.831, 3.14, 3.121], [10.398, 9.943, 5.219]], "Ta": [[4.137, 5.231, 5.489], [10.782, 5.182, 5.718], [5.97, 0.231, 0.676], [4.399, 8.411, 7.494], [1.603, 7.67, 6.195], [10.08, 4.679, 0.162], [5.436, 0.082, 8.19], [5.992, 8.043, 2.377], [4.306, 3.046, 8.095], [10.385, 2.781, 8.397], [4.826, 2.963, 2.609], [0.855, 7.221, 0.689], [7.621, 2.038, 4.04], [2.755, 4.785, 0.13], [2.058, 9.628, 9.557], [9.746, 9.124, 9.982], [8.561, 10.338, 2.23], [2.289, 1.853, 10.115], [7.444, 4.329, 6.92], [9.882, 7.363, 2.994]]}}, "structure_relaxed_by_dft": {"cubic_cell_side_angstrom": 11.164, "positions_angstrom": {"O": [[5.277, 7.848, 0.57], [4.089, 1.471, 9.299], [4.607, 6.708, 6.615], [4.723, 1.476, 6.987], [0.004, 3.878, 7.156], [0.29, 9.737, 8.995], [2.288, 6.092, 1.411], [8.736, 5.725, 3.317], [8.99, 10.616, 8.99], [7.475, 5.96, 7.788], [1.77, 10.808, 2.57], [9.632, 9.109, 3.967], [0.22, 4.067, 4.319], [0.972, 1.871, 8.805], [3.36, 8.737, 5.571], [5.644, 9.692, 7.032], [8.28, 4.592, 0.992], [9.812, 1.239, 7.343], [0.754, 5.342, 10.825], [2.122, 11.131, 10.517], [8.965, 4.949, 5.861], [8.123, 0.15, 3.863], [9.165, 5.583, 9.845], [3.985, 10.605, 3.921], [10.304, 11.005, 2.142], [3.635, 10.148, 8.408], [4.023, 8.142, 2.87], [11.108, 0.009, 4.618], [5.985, 10.995, 9.989], [3.033, 3.679, 9.403], [8.584, 3.43, 8.1], [0.632, 1.882, 3.016], [2.178, 8.344, 10.875], [0.437, 6.403, 6.998], [4.14, 4.124, 1.149], [1.936, 2.891, 0.363], [5.804, 1.562, 3.539], [6.489, 9.843, 1.838], [8.321, 7.968, 9.242], [5.526, 2.038, 0.892], [4.178, 10.923, 1.283], [0.352, 9.023, 5.869], [5.915, 3.75, 8.199], [10.251, 6.368, 1.325], [6.84, 3.678, 2.962], [4.148, 4.295, 3.777], [6.384, 6.135, 2.361], [7.502, 2.589, 5.725], [8.118, 8.189, 2.415], [7.182, 0.504, 7.576], [3.368, 3.948, 6.584], [10.849, 6.756, 4.573], [3.909, 5.938, 10.341], [10.814, 3.857, 1.699], [0.327, 8.162, 2.257], [2.444, 6.255, 5.13], [9.299, 2.681, 3.48], [10.885, 7.757, 10.432], [9.166, 10.171, 6.335], [10.205, 3.076, 10.23], [2.362, 8.093, 7.845], [5.964, 4.809, 5.652], [7.768, 0.616, 1.278], [9.086, 9.565, 0.427], [3.383, 1.766, 2.714], [5.866, 8.629, 4.282], [6.6, 6.173, 10.241], [4.983, 7.904, 9.125]], "Si": [[0.374, 0.306, 3.067], [7.894, 6.393, 9.287], [7.592, 5.03, 2.385], [3.317, 0.133, 2.615], [4.275, 9.042, 4.222], [5.181, 6.93, 10.42], [8.738, 0.036, 7.521], [10.807, 3.131, 3.11], [10.305, 9.908, 5.217]], "Ta": [[4.093, 5.202, 5.411], [10.768, 5.14, 5.725], [5.958, 0.246, 0.673], [4.364, 8.369, 7.425], [1.544, 7.62, 6.143], [10.029, 4.654, 0.142], [5.388, 0.095, 8.145], [5.955, 7.995, 2.366], [4.263, 3.043, 8.019], [10.333, 2.731, 8.351], [4.837, 2.954, 2.536], [0.87, 7.198, 0.724], [7.597, 1.979, 3.996], [2.728, 4.751, 0.11], [2.041, 9.546, 9.478], [9.662, 9.098, 9.929], [8.527, 10.262, 2.258], [2.29, 1.812, 10.076], [7.388, 4.291, 6.858], [9.835, 7.305, 3.017]]}}, "run_times": ["melt and quench on the learned potential PET-MAD-S 1.6 (with VASP's single points, to correct its pressure), 6 runs (97 atoms): 3,244 to 5,644 s each on 4 vCPUs (Intel Xeon).", "r²SCAN+rVV10 relaxation in VASP, 6 runs (97 atoms): 358 to 1,249 s each on 16 vCPUs (AMD EPYC, Intel Xeon).", "r²SCAN response to a field in VASP, 4 runs (97 atoms): 1,051 to 2,048 s each on 16 vCPUs (AMD EPYC, Intel Xeon).", "r²SCAN+rVV10 force constants in VASP, 4 runs (97 atoms): 510 to 907 s each on 16 vCPUs (AMD EPYC, Intel Xeon).", "r²SCAN+rVV10 elastic constants in VASP, 6 runs (97 atoms): 760 to 1,517 s each on 16 vCPUs (AMD EPYC, Intel Xeon).", "HSE06 levels in VASP, 4 runs (97 atoms): 183 to 282 s each on 16 vCPUs (AMD EPYC, Intel Xeon).", "r²SCAN optical spectrum in VASP, 4 runs (97 atoms): 427 to 927 s each on 16 vCPUs (AMD EPYC, Intel Xeon).", "r²SCAN response to a field in VASP (again, by damped steps, as the Born charges had missed their sum rule), 2 runs (97 atoms): 2,584 to 3,158 s each on 16 vCPUs (AMD EPYC)."]}